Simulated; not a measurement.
{"formula": "Sr2GeTe4", "space_group": "P2_1/m", "property": "electronic permittivity and Born charges", "method": {"name": "HSE06 perturbation theory, with the ions held, on the structure from r²SCAN+rVV10", "program": "dft", "known_error": "In our tests of HSE06 on 19 crystals without moments, the electronic permittivity was typically 2% from the measured one, and at worst 35% too low."}, "notes": ["The values leave out spin–orbit coupling."], "caution": "Some of these results are doubtful; see the notes after them.", "values": {"electronic_permittivity": null, "refractive_index": null, "principal_refractive_indices": null, "birefringence": null, "reflectance_below_the_gap": null, "electronic_polarisability_Å3_per_formula_unit": null, "electronic_permittivity_tensor": null, "born_charges_e": null}, "structure": {"cell": {"a": 7.56, "b": 7.584, "c": 8.889, "beta": 107.17}, "sites": [["Sr", "2e", 0.2446, 0.25, 0.0644], ["Sr", "2e", 0.235, 0.25, 0.5556], ["Ge", "2e", 0.769, 0.25, 0.1909], ["Te", "2e", 0.5938, 0.25, 0.4004], ["Te", "2e", 0.5863, 0.25, 0.8956], ["Te", "4f", 0, 0.0083, 0.7506]], "relaxed_in": "r²SCAN+rVV10", "starting_structure": "a guess, made by putting other elements into a known structure and scaling its cell"}, "ground_state": {"method": "r²SCAN+rVV10", "program": "dft", "energy_above_hull_meV_per_atom": 73, "magnetic_order": "none"}, "notes_on_the_results": {"notes": ["Those differ slightly, which adds to the error of any difference between the runs, and can by itself fail a check.", "The numbers that follow are only as calculated, and are too unsure to count as results. The response to a field didn't converge with the k-points of our usual mesh, and no finer one was run.", "Electronic permittivity ε∞, with the ions held: 7.15 along b, and from 6.69 to 6.93 in the plane of a and c, with a mean of 6.92. Well below the gap and above the vibrations, the mean gives a refractive index of 2.631, and the birefringence is 0.089.", "Born charges in e, as means over directions: Sr1 +2.45 (principal values +2.06, +2.47 and +2.84), Sr2 +2.90 (principal values +2.58, +2.73 and +3.40), Ge +2.24 (principal values +1.81, +2.07 and +2.85), Te1 −2.27 (principal values −3.40, −1.80 and −1.60), Te2 −2.14 (principal values −3.30, −1.60 and −1.52), Te3 −1.60 (principal values −1.90, −1.47 and −1.42).", "Where the gap without exact exchange is narrow or closed, as it is here, HSE06's electronic permittivity can be far off.", "The structure's stability wasn't tested in HSE06. In r²SCAN+rVV10 a vibration at Γ is imaginary, at 44i cm⁻¹.", "The remaining notes are on the crystal's structure and ground state.", "Another structure of this formula, one built by analogy with a form of Sr₂GeSe₄, in space group Ama2, lies 39 meV per atom below the crystal.", "In r²SCAN+rVV10, a gap as narrow as this crystal's is often half the real one, or less."]}, "run_times": {"this_property": ["HSE06 single point (14 atoms, 3×3×3 k-mesh): 38 s on 16 vCPUs (Intel Xeon).", "HSE06 DFPT permittivity and Born charges with their ground state (14 atoms, 3×3×3 k-mesh): 25 min on 32 vCPUs (Intel Xeon).", "r²SCAN DFPT permittivity and Born charges with their ground state (14 atoms, 3×3×3 k-mesh): 4.0 min on 16 vCPUs (Intel Xeon).", "r²SCAN DFPT permittivity and Born charges with their ground state (14 atoms, 80 k-points, 252-point k-mesh for the density and further k-points of its own for the field's response): 13 min on 16 vCPUs (Intel Xeon).", "Together these used 18 vCPU-hours."]}}